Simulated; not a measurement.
{"formula": "Mn", "space_group": "Cmcm", "property": "magnetic ground state among collinear orders", "method": {"name": "r²SCAN", "program": "dft", "known_error": "On metals of V to Ni other than oxides and halides in our tests, it told rightly whether a magnet has a net moment or is an antiferromagnet in 82 of 96, made strong magnets' net moments 14% too large on average, and gave moments to 13 of 22 that have no magnetic order. Its competing phases and elements may have used one too. Put on one zero, their energies agreed within 0.13 meV per atom in nine of ten, but about one magnetic run in fifty ended in another state."}, "notes": ["The moments are spins alone, and a site's is that within a sphere whose radius is about 0.4 of its atom's shortest bond.", "r²SCAN can give a metal moments that are too large, or that the real one lacks, and can choose the wrong order.", "r²SCAN's large moments on Mn made several metals' volumes over 5% too large in our tests."], "caution": "Some of these results are doubtful; see the notes after them.", "structure": {"cell": {"a": 2.822, "b": 4.683, "c": 4.443}, "sites": [["Mn", "4c", 0, 0.1907, 0.25]], "relaxed_in": "r²SCAN", "starting_structure": "a calculated one from the Alexandria database"}, "values": {"magnetic_order": "antiferromagnetic", "kind_of_order_is_decided_in_this_method": true, "net_moment_μB_per_formula_unit": 0.0, "site_moments_μB": {"Mn": [3.78, -3.78]}, "list_of_orders": [{"order": "the ground state's order (spins opposed in 2/3 of the Mn–Mn pairs at 2.74 Å)", "energy_meV_per_magnetic_atom": -199}, {"order": "spins opposed in 1/3 of the Mn–Mn pairs at 2.74 Å", "energy_meV_per_magnetic_atom": -59}, {"order": "spins opposed in all of the Mn–Mn pairs at 2.74 Å", "energy_meV_per_magnetic_atom": -32}, {"order": "parallel spins", "energy_meV_per_magnetic_atom": 0}]}, "ground_state": {"method": "r²SCAN", "program": "dft", "energy_above_hull_meV_per_atom": 0}, "notes_on_the_results": {"notes": ["By their coarse meshes of k-points, the list's energies can be several meV off.", "The crystal's relaxation began in space group P6_3/mmc with 2 atoms in the primitive cell, and didn't keep that symmetry.", "Spins are opposed in all of the Mn–Mn pairs at 2.69 Å and in all at 2.73 Å. The spins form alternating (011) layers, 1.6 Å apart. In the usual hexagonal axes of the undistorted crystal, they are (102) layers.", "This is the lowest state found from 20 collinear starts. The list's distances and energies, per Mn, are from rougher runs with fewer k-points, on one structure close to the final one. With the two compared states relaxed and with the full k-points, this state lies 213 meV per Mn below parallel spins."]}}